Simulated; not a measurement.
{"formula": "KLi2AcSb2", "space_group": "P-3m1", "property": "effective masses", "method": {"name": "r²SCAN+rVV10 without spin–orbit coupling or phonons, as the bare bands' conductivity masses, averaged over each edge's carriers at 300 K", "program": "The DFT code and BoltzTraP2 26.3.1", "known_error": "In our tests against HSE06 with spin–orbit coupling, r²SCAN's mean masses were 8% off for the electrons of 12 semiconductors and 13% off for the holes of nine, which were mostly too light."}, "notes": ["A carrier's mass is the harmonic mean over directions.", "The distance to the next band is the least at one k-point, among the states within 0.1 eV of the edge.", "Spin–orbit coupling on its heavy atoms can change the masses markedly.", "Spin–orbit coupling splits a degenerate valence top, and can make the holes' density-of-states mass lighter.", "The remaining notes are on the crystal's structure and ground state.", "Without spin–orbit coupling, a narrow gap in r²SCAN+rVV10 of a compound of Sb, Te, Hg or Tl can be too wide as well as too narrow.", "With spin–orbit coupling a gap in r²SCAN+rVV10 is usually too narrow, so it needn't be nearer the real one than the gap without."], "structure": {"cell": {"a": 4.808, "c": 8.966}, "sites": [["K", "1a", 0, 0, 0], ["Li", "2d", "1/3", "2/3", 0.2363], ["Ac", "1b", 0, 0, 0.5], ["Sb", "2d", "1/3", "2/3", 0.725]], "relaxed_in": "r²SCAN+rVV10", "starting_structure": "a calculated one from the Alexandria database"}, "values": {"electron_mass_mₑ": 0.65, "electron_masses_by_direction_mₑ": {"in the ab plane": 0.5, "along c": 1.5}, "electron_density_of_states_mass_mₑ": 1.9, "effective_density_of_conduction_states_at_300_K_per_cm3": 6.5e+19, "conduction_bottom_at": "L", "distance_to_the_next_conduction_band_eV": 1.41, "hole_mass_mₑ": 0.49, "hole_masses_by_direction_mₑ": {"in the ab plane": 0.39, "along c": 0.95}, "hole_density_of_states_mass_mₑ": 0.97, "effective_density_of_valence_states_at_300_K_per_cm3": 2.4e+19, "valence_top_at": "Γ", "distance_to_the_next_valence_band_eV": 0.0}, "ground_state": {"method": "r²SCAN+rVV10", "program": "dft", "energy_above_hull_meV_per_atom": 0, "magnetic_order": "none"}, "notes_on_the_results": {"notes": ["Two bands meet at the valence top, to within 5 meV."]}, "run_times": {"this_property": ["r²SCAN+rVV10 single point with band energies, 2 runs (6 atoms, 75 k-points): 15 s (bands at 44 k-points) and 18 s (bands at 83 k-points) on 4 vCPUs (Intel Xeon).", "r²SCAN+rVV10 single point with band energies, 4 runs (6 atoms, 75 k-points): from 5 s (bands at 214 k-points) to 10 s (bands at 320 k-points) on 16 vCPUs, summing to 33 s.", "BoltzTraP2, band interpolation and Boltzmann transport (6 atoms, 4 bands, 546 irreducible k-points): 33 s on 4 vCPUs (Intel Xeon).", "Together these used 13 vCPU-minutes."]}}